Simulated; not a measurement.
{"formula": "CoNbO4", "space_group": "C2/m", "property": "quasiparticle band gap", "method": {"name": "G₀W₀ from r²SCAN, without phonons or spin–orbit coupling, but for the values that name the coupling", "program": "dft", "known_error": "In our tests on nine compounds of Fe, Co, Ni, Ru or Pt without moments, whose gaps are under 3 eV, G₀W₀ from r²SCAN missed the measured gap by 0.25 eV on average, and was usually too wide."}, "notes": ["If the gap lies between d levels of Co, it is among the least sure in GW, and can change by over 0.5 eV with the functional that GW starts from.", "For the gap with spin–orbit coupling, each band edge is moved as the coupling moves it in r²SCAN.", "The DFT code gives the quasiparticle levels, and our own scripts extrapolate them in plane waves and k-points and interpolate them onto a denser mesh of k-points.", "Coordinates of k are in the reciprocal axes of the conventional cell."], "structure": {"cell": {"a": 12.075, "b": 3.803, "c": 6.456, "beta": 107.86}, "sites": [["Co", "4i", 0.2052, 0, 0.3283], ["Nb", "4i", 0.1049, 0, 0.7365], ["O", "4i", 0.0569, 0, 0.3625], ["O", "4i", 0.1438, 0, 0.026], ["O", "4i", 0.2639, 0, 0.6395], ["O", "4i", 0.3587, 0, 0.3025]], "relaxed_in": "r²SCAN+U (U = 2.3 eV on Co)", "starting_structure": "a measured one from the Crystallography Open Database"}, "values": {"band_gap_eV": 1.84, "gap_type": "direct, or nearly so", "valence_top_at": "zone-boundary point k = (0, 0, 0.5)", "conduction_bottom_at": "zone-boundary point k = (0, 0, 0.5)", "least_direct_gap_eV": 1.84, "numerical_error_eV": 0.07, "quasiparticle_weight_at_valence_top": 0.66, "quasiparticle_weight_at_conduction_bottom": 0.67, "gap_between_the_same_states_in_r²SCAN_eV": 1.17, "gap_between_the_same_states_with_bare_exchange_eV": 15.3, "band_gap_with_spin_orbit_eV": 1.84, "least_direct_gap_with_spin_orbit_eV": 1.84}, "ground_state": {"method": "r²SCAN+U", "program": "dft", "energy_above_hull_meV_per_atom": 48, "band_gap_eV": 2.13, "magnetic_order": "none"}, "notes_on_the_results": {"notes": ["G₀W₀ starts from r²SCAN without the U, whose gap on this structure is 1.17 eV.", "Other k-points, in another valley or along a flat band, lie so near an edge in energy that whether the gap is direct is too close to tell. Taken at face value, the valence band is 0.03 eV lower at a point near k = (0.17, 0, 0.17) than at the zone-boundary point k = (0, 0, 0.5), and the conduction band is 0.04 eV higher at a point near k = (0.17, 0, 0.17) than at the zone-boundary point k = (0, 0, 0.5).", "On 48 k-points, with the screening and the empty bands cut off at 100 eV, G₀W₀'s gap is an unconverged 2.13 eV. Extrapolating the mesh, from 16 and 48 points, changes that by −0.02 eV. Extrapolating the basis, by runs with harder PAW files and cutoffs of up to 260 eV on a coarser mesh, and by a remainder that is fitted to higher cutoffs in small cells, changes it by −0.27 eV. The numerical error is about ±0.07 eV, mostly from the basis.", " That shortfall comes from our incomplete basis and not from GW, since with the DFT code's basis correction, which these runs lack, it gives 1.0 eV. From HSE06 it gives 1.4 eV without that correction and 1.9 with it.", "Spin–orbit coupling changes r²SCAN's gap by under 0.02 eV."]}, "run_times": {"this_property": ["G₀W₀@r²SCAN quasiparticle energies with their ground state, 4 runs (12 atoms): from 15 s (2×2×2 k-mesh, 374 bands, 100 eV screening cutoff) to 51 s (2×2×2 k-mesh, 733 bands, 165 eV screening cutoff) on 4 vCPUs (AMD EPYC), summing to 1.9 min.", "G₀W₀@r²SCAN quasiparticle energies with their ground state, 2 runs (12 atoms): 20 s (48 k-points, 374 bands, 100 eV screening cutoff) and 41 s (2×2×2 k-mesh, 1,397 bands, 260 eV screening cutoff) on 16 vCPUs (AMD EPYC).", "r²SCAN+U single point with band energies (12 atoms, 270 k-points, bands at 13 k-points): 19 s on 4 vCPUs (AMD EPYC).", "r²SCAN single point, 2 runs (12 atoms): 6 s (72 k-points) and 15 s (270 k-points) on 4 vCPUs (AMD EPYC).", "r²SCAN single point with band energies (12 atoms, 72 k-points, bands at 142 k-points): 7 s on 16 vCPUs (AMD EPYC).", "r²SCAN single point with band energies, 2 runs (12 atoms, 72 k-points): 9 s (bands at 22 k-points) and 11 s (bands at 28 k-points) on 4 vCPUs (AMD EPYC).", "r²SCAN+SOC single point with band energies (12 atoms, 72 k-points, with a search for the band edges over many further k-points): 11 s on 16 vCPUs (AMD EPYC).", "Together these used 33 vCPU-minutes."]}}